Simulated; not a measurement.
{"formula": "KH3F4", "space_group": "R-3c", "property": "electric field gradients and quadrupole couplings", "method": {"name": "r²SCAN", "program": "dft", "known_error": "In our tests on 74 crystals, 83 quadrupole couplings of various elements lay typically 10% from the measured ones, and within 25% four times in five, though small ones can be far off."}, "notes": ["The gradients are for atoms at rest. Vzz is the tensor's principal value of largest size. A coupling is the size of eQVzz/h, for the isotope's tabulated quadrupole moment Q (Stone, IAEA, INDC(NDS)-0833, 2021). A site's number counts its element's sites in the structure's order.", "Our tests had no ²H.", "The remaining notes are on the crystal's structure and ground state.", "The gap of a halide in r²SCAN is typically 25 to 35% too narrow, by our tests."], "values": {"sites": {"K": {"Vzz_1e21_V_per_m2": 1.19, "asymmetry": 0.0, "Vzz_axis": "along c (towards a neighbouring F)", "isotope": "39K", "quadrupole_coupling_size_MHz": 1.74, "highest_NQR_line_MHz": 0.869}, "H": {"Vzz_1e21_V_per_m2": 2.52, "asymmetry": 0.01, "isotope": "2H", "quadrupole_coupling_size_MHz": 0.174, "highest_NQR_line_MHz": 0.131}, "F1": {"Vzz_1e21_V_per_m2": -6.31, "asymmetry": 0.0}, "F2": {"Vzz_1e21_V_per_m2": 18.6, "asymmetry": 0.05}}}, "structure": {"cell": {"a": 7.437, "c": 11.509}, "sites": [["K", "6b", 0, 0, 0], ["H", "18e", 0.1909, 0, 0.25], ["F", "6a", 0, 0, 0.25], ["F", "18e", 0.3226, 0, 0.25]], "relaxed_in": "r²SCAN", "starting_structure": "a measured one from the Crystallography Open Database"}, "ground_state": {"method": "r²SCAN", "program": "dft", "energy_above_hull_meV_per_atom": 0, "magnetic_order": "none"}, "run_times": {"this_property": ["r²SCAN single point with electric field gradients (16 atoms, 200 k-points): 7 s on 4 vCPUs (AMD EPYC)."]}}